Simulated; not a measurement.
{"formula": "AgBiS2", "space_group": "C2/c", "property": "effective masses", "method": {"name": "r²SCAN without spin–orbit coupling or phonons, as the bare bands' conductivity masses, averaged over each edge's carriers at 300 K", "program": "The DFT code and BoltzTraP2 26.3.1", "known_error": "Without spin–orbit coupling, masses in compounds of Tl, Pb, Bi, Po or At can be far off, and in our tests on two lead chalcogenides were about four times the measured ones or more."}, "notes": ["A carrier's mass is the harmonic mean over directions.", "The distance to the next band is the least at one k-point, among the states within 0.1 eV of the edge.", "Spin–orbit coupling on its heavy atoms can change the masses markedly.", "Coordinates of k are in the reciprocal axes of the conventional cell.", "The remaining notes are on the crystal's structure and ground state.", "r²SCAN puts Cu's and Ag's filled d levels too high, so such a compound's gap is typically 0.6 to 1.1 eV too narrow, and can close.", "With spin–orbit coupling a gap in r²SCAN is usually too narrow, so it needn't be nearer the real one than the gap without."], "values": {"electron_mass_mₑ": 0.52, "electron_masses_by_direction_mₑ": {"along b": 0.31, "along c": 0.45, "normal to the bc plane": 2.6}, "electron_density_of_states_mass_mₑ": 1.3, "effective_density_of_conduction_states_at_300_K_per_cm3": 3.7e+19, "conduction_bottom_at": "zone-boundary point k = (1, 0, 0)", "distance_to_the_next_conduction_band_eV": 0.0, "hole_mass_mₑ": 0.62, "hole_masses_by_direction_mₑ": {"at 14° from [101]": 0.33, "along b": 1.0, "at 17° from [10−1]": 1.2}, "hole_density_of_states_mass_mₑ": 1.4, "effective_density_of_valence_states_at_300_K_per_cm3": 4.1e+19, "valence_top_at": "Γ", "distance_to_the_next_valence_band_eV": 0.0}, "structure": {"cell": {"a": 13, "b": 4.301, "c": 13.705, "beta": 99.47}, "sites": [["Ag", "4a", 0, 0, 0], ["Ag", "4e", 0, 0.5139, 0.25], ["Bi", "8f", 0.2475, 0.0273, 0.3752], ["S", "8f", 0.108, 0.3628, 0.9227], ["S", "8f", 0.1366, 0.1076, 0.1952]], "relaxed_in": "r²SCAN", "starting_structure": "a calculated one from the Alexandria database"}, "ground_state": {"method": "r²SCAN", "program": "dft", "energy_above_hull_meV_per_atom": 10, "magnetic_order": "none"}, "notes_on_the_results": {"notes": ["The remaining notes are on the crystal's structure and ground state.", "The crystal lies 10 meV per atom above another structure of this formula, one from our own calculations in space group P3_121."]}, "run_times": {"this_property": ["r²SCAN single point with band energies, 6 runs (16 atoms, 36 k-points): from 10 s (bands at 43 k-points) to 26 s (bands at 320 k-points) on 16 vCPUs (AMD EPYC), summing to 1.9 min.", "r²SCAN single point with band energies (16 atoms, 36 k-points, bands at 1 k-point): 8 s on 4 vCPUs (AMD EPYC).", "BoltzTraP2, band interpolation and Boltzmann transport (16 atoms, 7 bands, 822 irreducible k-points): 31 s on 4 vCPUs (AMD EPYC).", "Together these used 33 vCPU-minutes."]}}